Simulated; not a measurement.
{"formula": "Ba2NiZn6", "space_group": "P-3m1", "property": "relaxed structure and formation energy", "method": {"name": "r²SCAN", "program": "dft", "known_error": "On alloys and other crystals with few anions or none in our tests, it missed measured formation enthalpies by 0.05 eV per atom and volumes by 1.5% on average. Its competing phases and elements may have used any of our builds. Put on one zero, their energies agreed within 0.13 meV per atom in nine of ten, but about one magnetic run in fifty ended in another state."}, "notes": ["A learned potential took the relaxation's first steps, and DFT finished it. No distortion of lower symmetry was looked for, except any that an order of spins or orbitals brings, so the crystal may be unstable against one.", "The hull is built from a list of measured and predicted phases of these elements, in the same method. Most of those were relaxed by a learned potential and then loosely by DFT, which in a few left the potential's cell as it was.", "In our tests the cohesive energies of 22 transition metals missed by 0.4 eV per atom on average, and a compound carries its elements' errors in proportion.", "The states at the Fermi level are averaged over about 0.1 eV.", "The formation energy is relative to bcc Ba, ferromagnetic fcc Ni and hcp Zn.", "Our list of phases has no other structure of this formula, so none was compared."], "structure": {"cell": {"a": 6.618, "c": 5.574}, "sites": [["Ba", "2d", "1/3", "2/3", 0.1823], ["Ni", "1a", 0, 0, 0], ["Zn", "6i", 0.1422, 0.8578, 0.6826]], "relaxed_in": "r²SCAN", "before_relaxation": {"source": "a calculated one from the Alexandria database", "space_group": "P-3m1", "cell": {"a": 6.561, "c": 5.802}, "sites": [["Ba", "2d", "1/3", "2/3", 0.181], ["Ni", "1a", 0, 0, 0], ["Zn", "6i", 0.145, 0.855, 0.6825]]}}, "values": {"formation_energy_eV_per_atom": -0.105, "energy_above_hull_meV_per_atom": 136, "cohesive_energy_eV_per_atom": 2.06, "band_gap_eV": 0.0, "states_at_fermi_level_per_eV_per_atom": 0.52, "unenhanced_sommerfeld_coefficient_mJ_per_K2_per_mol_of_atoms": 1.24, "density_g_per_cm3": 5.7, "volume_Å3_per_atom": 23.49, "magnetic_order": "none", "dimensions_of_bonding": 3, "is_polar": false, "nearest_neighbours_Å": {"Ni–Zn": 2.41, "Ba–Zn": 3.4}, "neighbours": {"Ba": "12 Zn (6 at 3.40, 3 at 3.54 and 3 at 3.55 Å)", "Ni": "6 Zn at 2.41 Å", "Zn": "1 Ni at 2.41 Å, 4 Zn (2 at 2.61 and 2 at 2.82 Å) and 4 Ba (2 at 3.40, 1 at 3.54 and 1 at 3.55 Å)"}, "shortest_distances_of_other_pairs_Å": {"Ba–Ni": 3.95}, "lowest_mixture_of_other_formulas": [{"formula": "BaZn5", "space_group": "Cmcm", "share_of_atoms": 0.429, "formation_energy_eV_per_atom": -0.26, "structure_is_from": "the Materials Project"}, {"formula": "BaNi2Zn3", "space_group": "Cmcm", "share_of_atoms": 0.333, "formation_energy_eV_per_atom": -0.235, "structure_is_from": "OQMD"}, {"formula": "Ba2Zn3", "space_group": "Immm", "share_of_atoms": 0.238, "formation_energy_eV_per_atom": -0.215, "structure_is_from": "Alexandria"}], "energy_above_that_mixture_meV_per_atom": 136}, "notes_on_the_results": {"notes": ["No lower state came from starting with parallel spins."]}, "run_times": {"relaxation_and_ground_state": ["The learned potential PET-OMat, first guess at the structure, which DFT may not use (9 atoms): 11 s on 4 vCPUs (AMD EPYC).", "r²SCAN single point, 5 runs (9 atoms): from 11 s (189 k-points, light settings) to 29 s (576 k-points) on 4 vCPUs (Intel Xeon), summing to 1.7 min.", "r²SCAN relaxation (9 atoms, 243 k-points, 6 steps): 7 s on 16 vCPUs (AMD EPYC).", "r²SCAN single point with band energies (9 atoms, 243 k-points, bands at 148 k-points): 10 s on 16 vCPUs (AMD EPYC).", "Together these used 12 vCPU-minutes."]}}